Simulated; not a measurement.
{"formula": "SrMgCr2O8", "space_group": "P-3m1", "property": "Seebeck coefficient against doping and temperature", "of": {"carriers": "electrons"}, "method": {"name": "Boltzmann equation at a constant relaxation time, on r²SCAN's bands with spin–orbit coupling", "program": "The DFT code and BoltzTraP2 26.3.1", "known_error": "In our only tests with gaps over 1 eV in r²SCAN, on three oxides and TiCoSb, whose gaps reach 2.2 eV, it fell short of all 14 measured coefficients, typically by a third."}, "notes": ["BoltzTraP2 interpolated the bands from 111 k-points that symmetry leaves distinct, and misses further points near the edges by about 1 meV.", "Each mass is that of one parabolic band with as many electrons and the same conductivity or Seebeck coefficient.", "The values without an axis are for grains of all orientations side by side.", "While one sign of carrier conducts, the coefficient depends on how the relaxation time changes with energy, and not on its length. The second set of values has scattering in proportion to the density of states, which in doped crystals missed measurements by more, nearly always falling short, and sometimes had the wrong sign.", "Doping only moves the Fermi level in the static crystal's bands, which is crude at 10²¹ per cm³. Phonon drag and polarons are left out, and whether the crystal can be so doped or so heated isn't calculated.", "The remaining notes are on the crystal's structure and ground state.", "In a chromate or an alkali metal's vanadate, the gap in r²SCAN can be too wide, as four were by 15 to 23% in our tests."], "caution": "Some of these results are doubtful; see the notes after them.", "structure": {"cell": {"a": 5.418, "c": 6.842}, "sites": [["Sr", "1a", 0, 0, 0], ["Mg", "1b", 0, 0, 0.5], ["Cr", "2d", "1/3", "2/3", 0.2312], ["O", "2d", "1/3", "2/3", 0.9947], ["O", "6i", 0.1671, 0.8329, 0.3063]], "relaxed_in": "r²SCAN", "starting_structure": "a calculated one from the Alexandria database"}, "values": {"net_doping_per_cm3": [1e+18, 1e+19, 1e+20, 1e+21], "seebeck_coefficient_microvolt_per_K": {"300 K": [-792, -594, -396, -197], "600 K": [-838, -640, -441, -241], "900 K": [-867, -669, -470, -271]}, "seebeck_coefficient_with_scattering_by_density_of_states_microvolt_per_K": {"300 K": [-759, -561, -364, -172], "600 K": [-827, -629, -431, -233], "900 K": [-864, -665, -467, -269]}, "seebeck_coefficient_by_axis_microvolt_per_K": {"a": {"300 K": [-796, -597, -399, -200], "600 K": [-840, -642, -443, -244], "900 K": [-869, -671, -472, -273]}, "c": {"300 K": [-780, -582, -383, -184], "600 K": [-827, -629, -430, -230], "900 K": [-858, -659, -461, -262]}}, "conductivity_over_relaxation_time_1e18_per_ohm_m_s": {"300 K": [0.0047, 0.047, 0.47, 4.4], "600 K": [0.0029, 0.029, 0.29, 2.7], "900 K": [0.0021, 0.021, 0.21, 2.0]}, "conductivity_over_relaxation_time_by_axis_1e18_per_ohm_m_s": {"a": {"300 K": [0.0057, 0.057, 0.56, 5.3], "600 K": [0.0036, 0.036, 0.36, 3.4], "900 K": [0.0026, 0.026, 0.26, 2.5]}, "c": {"300 K": [0.0028, 0.028, 0.27, 2.5], "600 K": [0.0016, 0.016, 0.15, 1.4], "900 K": [0.0011, 0.011, 0.11, 1.0]}}, "fermi_level_above_the_conduction_band_bottom_eV": {"300 K": [-0.19, -0.13, -0.07, 0.0], "600 K": [-0.42, -0.31, -0.19, -0.06], "900 K": [-0.68, -0.5, -0.32, -0.14]}, "conductivity_mass_in_electron_masses": {"300 K": [6.0, 6.0, 6.0, 6.5], "600 K": [9.6, 9.6, 9.7, 10], "900 K": [14, 14, 14, 14]}, "seebeck_mass_in_electron_masses": {"300 K": [10, 10, 10, 9.4], "600 K": [7.2, 7.2, 7.2, 6.8], "900 K": [6.0, 6.0, 6.0, 5.8]}, "highest_power_factor_over_relaxation_time_1e10_W_per_m_K2_s": {"300 K": 17, "600 K": 16, "900 K": 15}, "doping_at_that_power_factor_per_cm3": {"300 K": 1e+21, "600 K": 1e+21, "900 K": 1e+21}, "seebeck_coefficient_at_that_power_factor_microvolt_per_K": {"300 K": -197, "600 K": -241, "900 K": -271}, "gap_of_these_bands_eV": 2.82}, "ground_state": {"method": "r²SCAN", "program": "dft", "energy_above_hull_meV_per_atom": 22, "magnetic_order": "none"}, "notes_on_the_results": {"notes": ["The electrons are so heavy that they may hop rather than move in bands, which the calculation assumes.", "The bands have a gap of 2.82 eV, against a gap of 2.82 eV without spin–orbit coupling.", "Within 0.3 eV of their bottom, the conduction bands have minima at a point near k = (0, 0.38, 0.3) (6 valleys), at Γ (one valley, 0.07 eV higher), at a point near k = (0.19, 0, 0.12) (one valley, 0.20 eV higher), at Γ (one valley, 0.24 eV higher) and further off at other points. Here k is in the reciprocal axes of the conventional cell. Valleys with a barrier of under 15 meV between them count as one.", "The highest power factor is sought among the dopings of 10¹⁷ to 10²¹ per cm³ that give the coefficient the carriers' own sign, and leave the Fermi level within 0.5 eV of the gap. At 300, 600 and 900 K it is still rising at one of those limits."]}, "run_times": {"this_property": ["r²SCAN+SOC single point with band energies, 2 runs (12 atoms, 72 k-points): 13 s (bands at 38 k-points) and 15 s (bands at 113 k-points) on 16 vCPUs (Intel Xeon).", "BoltzTraP2, band interpolation and Boltzmann transport (12 atoms, 10 bands, 111 irreducible k-points): 5 s on 4 vCPUs (Intel Xeon).", "BoltzTraP2, band interpolation and search for valleys (12 atoms, 10 bands, 111 irreducible k-points): 2 s on 4 vCPUs (Intel Xeon).", "Together these used 7.9 vCPU-minutes."]}}